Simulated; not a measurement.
{"formula": "BeAlSiO4(OH)", "space_group": "P2_1/c", "property": "relaxed structure and ground state", "method": {"name": "r²SCAN0", "program": "dft", "in_general": "The crystal is relaxed with density functional theory in a plane-wave PAW code, using r²SCAN0, a hybrid of r²SCAN with a quarter of exact exchange, with spin. DFT starts from a learned potential's guess (PET-MAD or PET-OMat) where that lies near the starting structure, and from the starting structure too where the guess goes far. A few collinear magnetic orders are tried wherever a moment survives, and the relaxation keeps the starting symmetry unless such an order lowers it. All this is at 0 K, for perfectly ordered crystals, without zero-point energy, spin–orbit coupling, a Hubbard U or long-range dispersion forces. Here r²SCAN relaxes each crystal first and searches its magnetic orders. r²SCAN0 then relaxes it again on a coarser k-mesh, and its energy is corrected to the usual mesh by the change that r²SCAN shows between the two. In HSE06, where we tested it, that leaves an error of about 2 meV per atom in an insulator, and up to 20 in a metal. Where both functionals give a crystal no moments and a gap of over 0.15 eV, and r²SCAN shows that the coarser mesh displaces its structure, that is corrected in the same way."}, "values": {"volume_Å3_per_atom": 8.52, "density_g_per_cm3": 3.14, "formation_energy_eV_per_atom": -2.854, "band_gap_eV": 8.85, "least_direct_gap_eV": 9.0, "magnetic_order": "none"}, "structure": {"cell": {"a": 4.606, "b": 14.246, "c": 4.75, "beta": 100.23}, "sites": [["Be", "4e", 0.0426, 0.1989, 0.3264], ["Al", "4e", 0.4576, 0.5548, 0.2486], ["H", "4e", 0.5112, 0.2047, 0.476], ["Si", "4e", 0.0363, 0.6004, 0.6769], ["O", "4e", 0.0258, 0.7001, 0.8431], ["O", "4e", 0.152, 0.6228, 0.3789], ["O", "4e", 0.2632, 0.5325, 0.8814], ["O", "4e", 0.2886, 0.0531, 0.8992], ["O", "4e", 0.3787, 0.1679, 0.3417]], "relaxed_in": "r²SCAN0", "starting_structure": "a measured one from the Crystallography Open Database", "before_relaxation": {"space_group": "P2_1/c", "cell": {"a": 4.634, "b": 14.322, "c": 4.78, "beta": 100.31}, "sites": [["Be", "4e", 0.0429, 0.1994, 0.3259], ["Al", "4e", 0.4571, 0.5553, 0.2488], ["H", "4e", 0.489, 0.198, 0.437], ["Si", "4e", 0.0364, 0.6003, 0.6775], ["O", "4e", 0.0248, 0.6998, 0.8431], ["O", "4e", 0.1521, 0.623, 0.38], ["O", "4e", 0.263, 0.5324, 0.8818], ["O", "4e", 0.2887, 0.0531, 0.8994], ["O", "4e", 0.3794, 0.168, 0.3404]]}}, "measured": ["Measured at an unlisted temperature: a = 4.634 Å, b = 14.322 Å, c = 4.780 Å and β = 100.31° (Hazen et al., American Mineralogist 71, 977, 1986; COD 9001014). The relaxed volume is 1.7% smaller. In the measured cell, the relaxed fractional coordinates put every atom but H within 0.01 Å of its measured place, and every H within 0.22 Å. A measured place of H is often rough, above all where it was found with X-rays, which hardly see H and put it too near the atom that it is bonded to."], "notes_on_the_results": {"notes": ["Relaxed BeAlSiO₄(OH): space group P2_1/c, 36 atoms in the primitive cell, 8.52 Å³ per atom, 3.14 g/cm³", "Neighbours: Be has 4 O at 1.60 to 1.66 Å [BeO₄ tetrahedron, angles 105 to 114°]. Al has 6 O at 1.84 to 1.97 Å [AlO₆ octahedron, angles 80 to 99°]. H has 1 O at 0.96 Å, and faces 1 O at 2.15 Å (O–H···O 136°). Si has 4 O (2 at 1.62 and 2 at 1.63 Å) [SiO₄ tetrahedron]. O1 has 1 Si at 1.63 Å and 2 Be at 1.65 and 1.66 Å. O2 has 1 Be at 1.62 Å, 1 Si at 1.63 Å and 1 Al at 1.90 Å. O3 and O4 have 1 Si at 1.62 Å and 2 Al at 1.84 to 1.97 Å. O5 has 1 H at 0.96 Å, 1 Be at 1.60 Å and 1 Al at 1.86 Å. The shortest Be–Si distance is 2.74 Å, Be–Be 2.79 Å, Al–Al 2.82 Å, Be–Al 3.06 Å, Al–Si 3.11 Å and Si–Si 3.30 Å.", "DFT ends in this structure both from the starting structure and from a learned potential's guess. Those two relaxations were in r²SCAN, from whose result r²SCAN0 went on.", "Formation energy: −2.854 eV per atom, from hcp Be (space group P6_3/mmc), fcc Al (space group Fm-3m), H₂ molecules, Si (space group Fd-3m) and O₂ molecules.", "Magnetism: no moments.", "r²SCAN had relaxed the crystal to 8.67 Å³ per atom.", "Band gap (r²SCAN0): 8.85 eV, indirect, from the zone-boundary point k = (0, 0, 0.5) to Γ. The least direct gap is 9.00 eV, at Γ. On this structure r²SCAN's gap is 6.49 eV, and its least direct gap is 6.63 eV. Here k is in the reciprocal axes of the conventional cell."]}, "run_times": {"this_calculation": ["The learned potential PET-MAD, first guess at the structure, which DFT may not use (36 atoms): 20 s on 4 vCPUs (AMD EPYC).", "r²SCAN single point, 4 runs (36 atoms): from 7 s to 11 s (both of those: 120 k-points) on 16 vCPUs, summing to 37 s.", "r²SCAN single point (36 atoms, 12 k-points): 7 s on 4 vCPUs (Intel Xeon).", "r²SCAN relaxation, 2 runs (36 atoms): 6 s (30 k-points, 5 steps) and 6 s (24 k-points, 7 steps) on 16 vCPUs (AMD EPYC).", "r²SCAN0 relaxation (36 atoms, 12 k-points, 6 steps): 38 s on 16 vCPUs (Intel Xeon).", "r²SCAN single point with band energies, 2 runs (36 atoms, 30 k-points): 5 s (bands at 20 k-points) and 13 s (bands at 81 k-points) on 16 vCPUs.", "r²SCAN0 single point with band energies (36 atoms, 16 k-points, bands at 1 k-point): 16 s on 16 vCPUs (AMD EPYC).", "Together these used 34 vCPU-minutes."]}}